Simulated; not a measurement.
{"formula": "CoAsS", "space_group": "P2_13", "property": "electronic permittivity and Born charges", "method": {"name": "HSE06 perturbation theory, with the ions held, on the structure from r²SCAN", "program": "dft", "known_error": "In our tests of HSE06 on 19 crystals without moments, the electronic permittivity was typically 2% from the measured one, and at worst 35% too low."}, "notes": ["The indices and the reflectance, at normal incidence, hold well below the gap and above the vibrations, and the polarisability is by Clausius and Mossotti's relation.", "Tensors have x along a and y in the plane of a and b, and a Born tensor is that of the atom at its site's listed position, with a row for each direction of the field.", "The structure's stability wasn't tested in HSE06.", "The remaining notes are on the crystal's structure and ground state.", "A real form can lie above another if it is made at high pressure or temperature. DFT can also misrank two forms, as r²SCAN puts rutile above anatase, and hcp Co above bcc.", "The gap in r²SCAN is typically 20 to 30% too narrow, by our tests."], "caution": "Some of these results are doubtful; see the notes after them.", "structure": {"cell": {"a": 5.561}, "sites": [["Co", "4a", 0.0065, 0.0065, 0.0065], ["As", "4a", 0.3798, 0.3798, 0.3798], ["S", "4a", 0.6176, 0.6176, 0.6176]], "relaxed_in": "r²SCAN", "starting_structure": "a calculated one from the Materials Project"}, "values": {"electronic_permittivity": 14.8, "refractive_index": 3.84, "principal_refractive_indices": [3.842, 3.842, 3.842], "birefringence": 0.0, "reflectance_below_the_gap": 0.344, "electronic_polarisability_Å3_per_formula_unit": 8.43, "electronic_permittivity_tensor": [[14.8, 0, 0], [0, 14.8, 0], [0, 0, 14.8]], "born_charges_e": [{"site": "Co", "mean": -2.11, "tensor": [[-2.11, -0.64, -0.44], [-0.44, -2.11, -0.64], [-0.64, -0.44, -2.11]]}, {"site": "As", "mean": 2.37, "tensor": [[2.37, 0.3, 0.44], [0.44, 2.37, 0.3], [0.3, 0.44, 2.37]]}, {"site": "S", "mean": -0.25, "tensor": [[-0.25, 0.48, -0.19], [-0.19, -0.25, 0.48], [0.48, -0.19, -0.25]]}]}, "ground_state": {"method": "r²SCAN", "program": "dft", "energy_above_hull_meV_per_atom": 12, "magnetic_order": "none"}, "notes_on_the_results": {"notes": ["Where the gap without exact exchange is narrow or closed, as it is here, HSE06's electronic permittivity can be far off.", "The remaining notes are on the crystal's structure and ground state.", "The crystal lies 12 meV per atom above another structure of this formula, one from the Materials Project in space group Pmn2_1."]}, "run_times": {"this_property": ["HSE06 single point (12 atoms, 54 k-points): 20 s on 16 vCPUs (AMD EPYC).", "HSE06 DFPT permittivity and Born charges with their ground state (12 atoms, 54 k-points, further k-points of its own for the field's response): 1.7 min on 16 vCPUs (AMD EPYC).", "Together these used 33 vCPU-minutes."]}}